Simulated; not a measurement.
{"formula": "GaSiTe", "space_group": "R-3m", "property": "one free layer's structure and bands, and the energy to peel it off the crystal", "method": {"name": "r²SCAN+rVV10, with HSE06 for the gap that is marked so", "program": "dft", "known_error": "In our tests its exfoliation energies lay within the wide scatter of measurements for three crystals and 35% under the one measurement for a fourth, the gaps of 11 monolayers were on average a fifth narrower than tunnelling spectra give on a substrate (which itself narrows them), and the ionisation energies of three dichalcogenides were within 0.15 eV of the usual values on a substrate, so that with the narrow gaps their affinities came out 0.4 to 0.6 eV too large, while wide-gap BN's ionisation energy was 1.5 eV too small. Those tests were all without HSE06."}, "notes": ["The layer's other figures leave out spin–orbit coupling.", "The shortest contact between the crystal's layers is Te–Te.", "The layer was relaxed with about 14 Å of vacuum between its images, keeping its symmetry, and wasn't tested for distortions or unstable vibrations. Its cell is converged to about 0.3% by its stress, with any steps made between relaxations in fixed cells.", "The space group and the ground state are the bulk crystal's, as are the sizes of the errors in the later notes, though their warnings about the method hold for the layer too.", "The remaining notes are on the crystal's structure and ground state.", "Without spin–orbit coupling, a narrow gap in r²SCAN+rVV10 of a compound of Sb, Te, Hg or Tl can be too wide as well as too narrow."], "caution": "Some of these results are doubtful; see the notes after them.", "structure": {"free_layer": {"layer_group_in_its_standard_setting": "p-3m1", "cell": {"a": 3.982, "b": 3.982, "gamma": 120.0}, "columns": ["element", "x", "y", "height_Å"], "atoms": [["Ga", 0.3333, 0.6667, -2.75], ["Ga", 0.6667, 0.3333, 2.75], ["Si", 0.3333, 0.6667, -0.361], ["Si", 0.6667, 0.3333, 0.361], ["Te", 0.0, 0.0, -4.041], ["Te", 0.0, 0.0, 4.041]], "relaxed_in": "r²SCAN+rVV10"}, "bulk_crystal": {"cell": {"a": 3.982, "c": 34.869}, "sites": [["Ga", "6c", 0, 0, 0.2455], ["Si", "6c", 0, 0, 0.177], ["Te", "6c", 0, 0, 0.3841]], "relaxed_in": "r²SCAN+rVV10", "starting_structure": "a calculated one, made by putting other elements into a structure from the Materials Project or the Crystallography Open Database and relaxing it with the learned potential PET-OMat"}}, "values": {"exfoliation_energy_meV_per_Å2": 16.3, "exfoliation_energy_meV_per_atom": 37, "layer_band_gap_eV": 1.62, "layer_gap_is_direct": false, "layer_least_direct_gap_eV": 1.97, "layer_valence_top_at": "a point 0.1 of the way from Γ to K", "layer_conduction_bottom_at": "a point 0.8 of the way from Γ to M", "layer_band_gap_hse06_eV": 2.02, "layer_band_gap_with_spin_orbit_eV": 1.54, "layer_ionisation_energy_eV": 5.28, "layer_electron_affinity_eV": 3.66, "layer_magnetic_order": "none", "layer_thickness_between_outermost_nuclei_Å": 8.08, "layer_strain_when_freed_percent": 0.0, "layer_spacing_in_the_crystal_Å": 11.62, "shortest_contact_between_layers_Å": 4.22}, "ground_state": {"method": "r²SCAN+rVV10", "program": "dft", "energy_above_hull_meV_per_atom": 25, "magnetic_order": "none"}, "notes_on_the_results": {"notes": ["Where the edges lie is less sure than the gap, since other valleys may come close.", "In HSE06, by the DFT code, at the same positions and without spin–orbit coupling, the layer's gap is 2.02 eV, indirect by 0.32 eV. The crystal's gap in HSE06 is 1.17 eV.", "In the DFT code's r²SCAN+rVV10, the layer's gap is 1.54 eV with spin–orbit coupling and 1.62 eV without."]}, "run_times": {"this_property": ["r²SCAN+rVV10 single point, 7 runs (6 atoms): from 7 s (64 k-points, cell with vacuum) to 12 s (256 k-points) on 4 vCPUs (AMD EPYC), summing to 68 s.", "r²SCAN+rVV10 single point (6 atoms, 256 k-points): 8 s on 16 vCPUs (AMD EPYC).", "r²SCAN+rVV10 relaxation in a fixed cell, 2 runs (6 atoms, 64 k-points, cell with vacuum): 9 s (4 steps) and 10 s (5 steps) on 4 vCPUs (AMD EPYC).", "r²SCAN+rVV10 single point with band energies, 12 runs (6 atoms, 36 k-points, cell with vacuum): from 8 s (bands at 6 k-points) to 14 s (bands at 50 k-points) on 4 vCPUs (AMD EPYC), summing to 2.1 min.", "HSE06 single point with band energies, 2 runs (6 atoms): 19 s (36 k-points, bands at 3 k-points, cell with vacuum) and 19 s (98 k-points, bands at 1 k-point) on 16 vCPUs (AMD EPYC).", "r²SCAN+rVV10+SOC single point with band energies (6 atoms, 25 k-points, bands at 11 k-points, cell with vacuum): 9 s on 16 vCPUs (AMD EPYC).", "Together these used 29 vCPU-minutes."]}}